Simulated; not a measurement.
{"formula": "BaCaSnSb2", "space_group": "Cmc2_1", "property": "Raman spectrum", "method": {"name": "harmonic modes at Γ, from force constants by displacements in r²SCAN+rVV10, and Born charges and Raman tensors by perturbation theory in r²SCAN, with Placzek's formula for a powder's areas at 532 nm and 300 K, off resonance", "program": "The DFT code, with our own scripts for the modes, their symmetries and their areas", "known_error": "In our tests on 40 insulators, half of 110 measured Raman lines were met within 1.4%, and nine in ten within 7%."}, "notes": ["Strongest means of largest area. Widths aren't calculated, and a narrow line may stand taller.", "Only a few kinds of bond are examined in naming a mode's motion, so it may also stretch others.", "Stability away from Γ wasn't calculated.", "The values leave out spin–orbit coupling.", "The remaining notes are on the crystal's structure and ground state.", "The ground state's two gaps alone don't show whether spin–orbit coupling has inverted the bands.", "With spin–orbit coupling a gap in r²SCAN+rVV10 is usually too narrow, unless the bands are inverted, so it needn't be nearer the real one than the gap without."], "caution": "Some of these results are doubtful; see the notes after them.", "values": {"lines_allowed_by_symmetry": 27, "strongest_line_cm-1": null, "strongest_line_percent_of_area": null, "strongest_line_efficiency_1e-9_per_cm_per_sr": null, "total_efficiency_1e-9_per_cm_per_sr": null, "lines": [{"frequency_cm-1": 38, "symmetry": "B2", "area_percent_of_strongest": null, "kinetic_energy_and_motion": "Sb 52%, Sn 28%"}, {"frequency_cm-1": 39, "symmetry": "A1", "area_percent_of_strongest": null, "kinetic_energy_and_motion": "Sb 54%, Ba 27%"}, {"frequency_cm-1": 53, "symmetry": "A2", "area_percent_of_strongest": null, "kinetic_energy_and_motion": "Sb 52%, Ba 33%"}, {"frequency_cm-1": 55, "symmetry": "A2", "area_percent_of_strongest": null, "kinetic_energy_and_motion": "Sb 43%, Sn 43%"}, {"frequency_cm-1": 55, "symmetry": "A1", "area_percent_of_strongest": null, "kinetic_energy_and_motion": "Ba 58%, Sb 25%"}, {"frequency_cm-1": 65, "symmetry": "B1", "area_percent_of_strongest": null, "kinetic_energy_and_motion": "Sb 68%"}, {"frequency_cm-1": 68, "symmetry": "B2", "area_percent_of_strongest": null, "kinetic_energy_and_motion": "Sb 61%, Sn 32%"}, {"frequency_cm-1": 68, "symmetry": "A1", "area_percent_of_strongest": null, "kinetic_energy_and_motion": "Sn 67%, Sb 32%"}, {"frequency_cm-1": 72, "symmetry": "B2", "area_percent_of_strongest": null, "kinetic_energy_and_motion": "Sb 46%, Ba 38%"}, {"frequency_cm-1": 76, "symmetry": "B1", "area_percent_of_strongest": null, "kinetic_energy_and_motion": "Ba 54%, Sn 17%, Sb 16%"}, {"frequency_cm-1": 88, "symmetry": "B2", "area_percent_of_strongest": null, "kinetic_energy_and_motion": "Ba 45%, Sb 32%, Sn 21%"}, {"frequency_cm-1": 89, "symmetry": "A2", "area_percent_of_strongest": null, "kinetic_energy_and_motion": "Ba 51%, Sb 26%"}, {"frequency_cm-1": 94, "symmetry": "A1", "area_percent_of_strongest": null, "kinetic_energy_and_motion": "Sb 71%, Ba 27%"}, {"frequency_cm-1": 101, "symmetry": "A1", "area_percent_of_strongest": null, "kinetic_energy_and_motion": "Ba 55%, Sb 40%"}, {"frequency_cm-1": 104, "symmetry": "B2", "area_percent_of_strongest": null, "kinetic_energy_and_motion": "Ba 72%, Sb 19%"}, {"frequency_cm-1": 110, "symmetry": "B1", "area_percent_of_strongest": null, "kinetic_energy_and_motion": "Sb 50%, Sn 40%; stretches Sn–Sb"}, {"frequency_cm-1": 117, "symmetry": "A1", "area_percent_of_strongest": null, "kinetic_energy_and_motion": "Sn 43%, Ca 27%, Sb 26%"}, {"frequency_cm-1": 120, "symmetry": "A1", "area_percent_of_strongest": null, "kinetic_energy_and_motion": "Sb 49%, Sn 32%, Ca 16%; stretches Sn–Sb"}, {"frequency_cm-1": 124, "symmetry": "B2", "area_percent_of_strongest": null, "kinetic_energy_and_motion": "Sb 39%, Sn 36%, Ca 20%; stretches Sn–Sb"}, {"frequency_cm-1": 125, "symmetry": "A2", "area_percent_of_strongest": null, "kinetic_energy_and_motion": "Sb 55%, Sn 41%; stretches Sn–Sb"}, {"frequency_cm-1": 132, "symmetry": "B2", "area_percent_of_strongest": null, "kinetic_energy_and_motion": "Sb 64%, Sn 33%; stretches Sn–Sb"}, {"frequency_cm-1": 148, "symmetry": "B2", "area_percent_of_strongest": null, "kinetic_energy_and_motion": "Ca 66%, Sb 29%; stretches Ca–Sb"}, {"frequency_cm-1": 151, "symmetry": "A1", "area_percent_of_strongest": null, "kinetic_energy_and_motion": "Ca 52%, Sb 39%; stretches Ca–Sb"}, {"frequency_cm-1": 164, "symmetry": "A2", "area_percent_of_strongest": null, "kinetic_energy_and_motion": "Ca 75%, Sb 23%; stretches Ca–Sb"}, {"frequency_cm-1": 168, "symmetry": "B1", "area_percent_of_strongest": null, "kinetic_energy_and_motion": "Ca 72%, Sb 21%; stretches Ca–Sb"}, {"frequency_cm-1": 186, "symmetry": "B2", "area_percent_of_strongest": null, "kinetic_energy_and_motion": "Ca 84%; stretches Ca–Sb"}, {"frequency_cm-1": 187, "symmetry": "A1", "area_percent_of_strongest": null, "kinetic_energy_and_motion": "Ca 77%, Sb 19%; stretches Ca–Sb"}], "optical_modes_by_where_symmetry_allows_them": {"Raman": "5A2", "Raman and infrared": "9A1 + 4B1 + 9B2"}, "mean_electronic_permittivity": null}, "structure": {"cell": {"a": 4.923, "b": 20.054, "c": 7.078}, "sites": [["Ba", "4a", 0, 0.2084, 0], ["Ca", "4a", 0, 0.4261, 0.107], ["Sn", "4a", 0, 0.0443, 0.2737], ["Sb", "4a", 0, 0.1671, 0.5112], ["Sb", "4a", 0, 0.4176, 0.5556]], "relaxed_in": "r²SCAN+rVV10", "starting_structure": "a calculated one from the Open Quantum Materials Database"}, "ground_state": {"method": "r²SCAN+rVV10", "program": "dft", "energy_above_hull_meV_per_atom": 62, "magnetic_order": "none"}, "notes_on_the_results": {"notes": ["In r²SCAN+rVV10 the crystal has almost no gap, so any laser would be in resonance.", "In r²SCAN+rVV10 the least direct gap is only 0.27 eV, under our limit of 0.3 eV, below which the response to a field may not be converged.", "In r²SCAN+rVV10 the least direct gap is only 0.27 eV, under our limit of 0.7 eV, below which a response of third order depends strongly on the gap, and may not be converged. So the lines' areas, the permittivity and any longitudinal frequency are unsettled, and nothing that rests on them counts as a value.", "Its lines under 50 cm⁻¹ aren't counted among the strongest, in the shares or in the efficiencies. They lie close to the laser's own line, and their areas go nearly as the inverse square of an unsure frequency. As calculated, and in percent of the strongest line above 50 cm⁻¹, those areas are 5 at 38 and 3 at 39 cm⁻¹.", "By the unsettled areas, the line of largest area above 50 cm⁻¹, at 187 cm⁻¹ and of symmetry A1, has an efficiency of 291324 × 10⁻⁹ per cm and steradian, and 21% of the area of all the transverse lines above 50 cm⁻¹. Together, they have 1406507 × 10⁻⁹ per cm and steradian.", "The line at 151 cm⁻¹ is 96% as strong as the strongest, so a small error could make them change places.", "In the vibration at 187 cm⁻¹, with the largest move of an atom taken as 0.1 Å, the first-order changes of length include −0.01 to +0.03 Å for Sn–Sb (2.98 to 3.00 Å long, and changing most at 2.98), −0.12 to +0.07 Å for Ca–Sb (3.16 to 3.18 Å long, and changing most at 3.16) and −0.02 to +0.01 Å for Ba–Sb (3.51 to 3.71 Å long, and changing most at 3.51).", "For the three strongest lines above 50 cm⁻¹ by the unsettled areas, the sites with at least 15% of the kinetic energy are: Ca (77%) in the A1 line at 187 cm⁻¹; Ca (52%), Sb2 (24%) and Sb1 (16%) in the A1 line at 151 cm⁻¹; Ba (58%) and Sb2 (24%) in the A1 line at 55 cm⁻¹. An element's sites are numbered in the structure's order.", "With a least direct gap of only 0.27 eV in r²SCAN+rVV10, the Raman strengths are rough, and in our test a gap of 1.2 eV gave ZnO the wrong strongest line. They grow fast as a gap narrows, so any error in the gap shows in them, and a laser of 2.33 eV that is near the real gap, or above it, gives other strengths, by resonance.", "Polar modes are given at their transverse frequencies, with only the Raman area that is scattered within about 15 cm⁻¹ of those. Their longitudinal and oblique waves scatter at other frequencies, up to 193 cm⁻¹, and are left out of the lines, the total and the shares.", "The remaining notes are on the crystal's structure and ground state.", "In r²SCAN+rVV10, a gap as narrow as this crystal's is often half the real one, or less."]}, "run_times": {"this_property": ["r²SCAN+rVV10 finite-difference Γ-point phonons with their ground state, 2 runs (10 atoms): 3.5 min (144 k-points) and 14 min (450 k-points) on 16 vCPUs (Intel Xeon).", "r²SCAN DFPT permittivity and Born charges with their ground state (10 atoms, 144 k-points, 972-point k-mesh for the density and further k-points of its own for the field's response): 7.3 min on 16 vCPUs (Intel Xeon).", "r²SCAN DFPT Raman tensors and χ⁽²⁾ with their ground state (10 atoms, 36 k-points, 288-point k-mesh for the density and further k-points of its own for the field's response): 99 min on 16 vCPUs (Intel Xeon).", "Together these used 33 vCPU-hours."]}}